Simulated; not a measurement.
{"formula": "GaCrF4", "space_group": "C2/c", "property": "magnetic ordering temperature, exchange couplings and magnons", "method": {"name": "r²SCAN+U (U = 1 eV on Cr) fit to collinear orders' energies, with a classical Monte Carlo", "program": "The DFT code and UppASD 6.0.2", "known_error": "On oxides and fluorides with a U it was mostly too low, and came within a quarter of the measured ordering temperature for 7 of 9 in our first test but only 1 of 11 in a second, where it gave 0.1 to 2 times the measured one, and it was far too high for a ferromagnetic iodide."}, "notes": ["These values belong to the calculated collinear order, which may well not be the real one, and another order would have others.", "The couplings are from the energies of collinear orders, with the relaxed crystal held. 20 runs were made, in cells of up to 24 atoms. The k-meshes have 30 to 60 points.", "The model leaves out anisotropy, which can hold a collinear order against a small gain.", "The Curie–Weiss temperature is much rougher than an ordering temperature, and can have the wrong sign where couplings compete.", "A coupling's neighbours are the number of such pairs that an atom of its first site has, on average.", "With the same couplings, quantum spins S would have mean-field and Curie–Weiss temperatures (S + 1)/S times as large as these classical ones.", "With a U the couplings and magnons may still be too strong. Classical spins order too low, which can hide that in the temperature.", "The remaining notes are on the crystal's structure and ground state.", "In our tests on five chlorides and bromides, the gap in r²SCAN with a U was up to 1.5 eV too narrow. We have tested no fluoride, whose gap may be several eV too narrow.", "r²SCAN+U can choose the wrong magnetic order, or give one to a crystal that really has none."], "caution": "Some of these results are doubtful; see the notes after them.", "structure": {"cell": {"a": 12.758, "b": 4.884, "c": 5.392, "beta": 106.61}, "sites": [["Ga", "4e", 0, 0.2454, 0.25], ["Cr", "4c", 0.25, 0.25, 0], ["F", "8f", 0.107, 0.1007, 0.9345], ["F", "8f", 0.2056, 0.446, 0.6756]], "relaxed_in": "r²SCAN+U (U = 1 eV on Cr)", "starting_structure": "a calculated one from the Alexandria database"}, "values": {"neel_temperature_K": null, "mean_field_temperature_K": null, "curie_weiss_temperature_K": -14, "model_keeps_the_order": false, "magnon_bandwidth_meV": null, "mean_spins_with_what_they_induce_μB": {"Cr": 3.0}, "chief_couplings": [{"pair": "Cr–Cr", "distance_Å": 3.64, "neighbours": 4, "spins": "opposed", "J_meV": -1.02}, {"pair": "Cr–Cr", "distance_Å": 4.88, "neighbours": 2, "spins": "parallel", "J_meV": 0.02}, {"pair": "Cr–Cr", "distance_Å": 5.39, "neighbours": 2, "spins": "parallel", "J_meV": -0.03}, {"pair": "Cr–Cr", "distance_Å": 6.17, "neighbours": 2, "spins": "opposed", "J_meV": 0.07}, {"pair": "Cr–Cr", "distance_Å": 6.83, "neighbours": 2, "spins": "parallel", "J_meV": -0.02}, {"pair": "Cr–Cr", "distance_Å": 7.27, "neighbours": 2, "spins": "parallel", "J_meV": 0.17}, {"pair": "Cr–Cr", "distance_Å": 7.49, "neighbours": 2, "spins": "parallel", "J_meV": 0.01}]}, "ground_state": {"method": "r²SCAN+U", "program": "dft", "energy_above_hull_meV_per_atom": 95, "magnetic_order": "antiferromagnetic"}, "notes_on_the_results": {"notes": ["They are fitted to E = −Σ J e·e over pairs of unit vectors, so a positive J favours parallel spins. There are 9 couplings, out to 7.5 Å, which take in those of longer bonds. Of the couplings, 2 are too small to tell from none, and taken as none. The fit has no separate term for one bond within that reach, at 7.27 Å, so its coupling is either missing or taken in by others. The fit misses the energies by 0.01 meV per spin, where those energies span 4.2 meV per spin. One of the orders lies 0.15 meV per spin below the calculated order.", "All of one atom's couplings add up to: Cr +4.25 meV. In such a sum each counts as positive where it favours this order. In the model, parallel spins lie 4.0 meV per spin above this order, with the structure held.", "Cooled in UppASD, the model ends in another collinear order, 0.16 meV per spin below this order. That gain is 7.0% of the cooled state's energy. In that state the Cr–Cr pairs at 6.17 Å that are opposed in this order have a mean cosine of +1.00, and the Cr–Cr pairs at 6.83 Å that are parallel in this order have a mean cosine of −1.00.", "In a classical Monte Carlo (UppASD) the cooled state orders at 11 K, against 18 K in mean field. Since that state isn't the collinear order that was calculated, neither of its temperatures is given as a value."]}, "run_times": {"this_property": ["r²SCAN+U single point, 9 runs (spin-polarised): from 14 s (12 atoms, 60 k-points) to 38 s (24 atoms, 30 k-points) on 4 vCPUs, summing to 3.5 min.", "r²SCAN+U single point, 11 runs (24 atoms, spin-polarised): from 9 s to 18 s (both of those: 36 k-points) on 16 vCPUs (AMD EPYC), summing to 2.1 min.", "UppASD, classical Heisenberg Monte Carlo temperature scan with the model's ground state (2 spins and 16 couplings per cell, supercells of some thousands of spins): 30 s on 16 vCPUs (AMD EPYC).", "Together these used 55 vCPU-minutes."]}}